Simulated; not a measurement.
{"formula": "Cs2TlFeO4", "space_group": "I-4", "property": "relaxed structure and formation energy", "method": {"name": "r²SCAN+U (U = 2.5 eV on Fe)", "program": "dft", "known_error": "On oxides and halides with a U in our tests, it missed measured formation enthalpies by 0.03 eV per atom and volumes by 1% on average. Its competing phases and elements may have used any of our builds. Put on one zero, their energies agreed within 0.13 meV per atom in nine of ten, but about one magnetic run in fifty ended in another state."}, "notes": ["A learned potential took the relaxation's first steps, and DFT finished it. No distortion of lower symmetry was looked for, except any that an order of spins or orbitals brings, so the crystal may be unstable against one.", "The values with spin–orbit coupling rest on a further run, with no atom moved and the spins started along c. All the others leave it out.", "The hull is built from a list of measured and predicted phases of these elements, in the same method. Most of those were relaxed by a learned potential and then loosely by DFT, which in a few left the potential's cell as it was.", "The energies of the metals with a U, and of O₂, F₂ and Cl₂, each have a shift that is fitted to measured formation enthalpies.", "A label such as Cs1 counts that element's sites, in the structure's order.", "The formation energy is relative to bcc Cs, hcp Tl, Fe's fitted energy and O₂'s fitted energy.", "Our list of phases has no other structure of this formula, so none was compared.", "Its gap is called direct or indirect in the zone of the magnetic cell, which is twice as large as the crystal's primitive cell and folds its bands.", "In our tests on oxides, the gap in r²SCAN with a U missed measured ones by 0.5 eV on average, and was about as often too wide as too narrow.", "r²SCAN+U can choose the wrong magnetic order, or give one to a crystal that really has none."], "structure": {"cell": {"a": 6.295, "c": 8.206}, "sites": [["Cs", "2a", 0, 0, 0], ["Cs", "2c", 0, 0.5, 0.25], ["Tl", "2b", 0, 0, 0.5], ["Fe", "2d", 0, 0.5, 0.75], ["O", "8g", 0.117, 0.2736, 0.6299]], "relaxed_in": "r²SCAN+U (U = 2.5 eV on Fe)", "before_relaxation": {"source": "a calculated one from the Alexandria database", "space_group": "I-4", "cell": {"a": 6.325, "c": 8.485}, "sites": [["Cs", "2a", 0, 0, 0], ["Cs", "2c", 0, 0.5, 0.25], ["Tl", "2b", 0, 0, 0.5], ["Fe", "2d", 0, 0.5, 0.75], ["O", "8g", 0.1193, 0.2719, 0.6322]]}}, "values": {"formation_energy_eV_per_atom": -1.429, "energy_above_hull_meV_per_atom": 35, "band_gap_eV": 1.85, "gap_is_direct": false, "least_direct_gap_eV": 1.94, "density_g_per_cm3": 6.03, "volume_Å3_per_atom": 20.32, "magnetic_order": "antiferromagnetic", "kind_of_order_is_decided_in_this_method": true, "net_moment_μB_per_formula_unit": 0.0, "formation_energy_with_spin_orbit_eV_per_atom": -1.422, "band_gap_with_spin_orbit_eV": 1.86, "dimensions_of_bonding": 3, "is_polar": false, "nearest_neighbours_Å": {"Fe–O": 1.88, "Tl–O": 2.16, "Cs–O": 3.0}, "neighbours": {"Cs1": "8 O (4 at 3.00 and 4 at 3.57 Å) [4 more O at 4.27 Å]", "Cs2": "8 O (4 at 3.12 and 4 at 3.51 Å)", "Tl": "4 O at 2.16 Å [TlO₄ tetrahedron, angles 104 to 121°]", "Fe": "4 O at 1.88 Å [FeO₄ tetrahedron, angles 106 to 117°]", "O": "1 Fe at 1.88 Å, 1 Tl at 2.16 Å (Fe–O–Tl 137°) and 4 Cs (2 at 3.00 to 3.12 and 2 at 3.51 to 3.57 Å)"}, "shortest_distances_of_other_pairs_Å": {"Cs–Cs": 3.76, "Cs–Tl": 3.76, "Cs–Fe": 3.76, "Tl–Fe": 3.76}, "lowest_mixture_of_other_formulas": [{"formula": "CsFeO2", "space_group": "Pbca", "share_of_atoms": 0.5, "formation_energy_eV_per_atom": -1.78, "structure_is_from": "the Materials Project"}, {"formula": "CsTlO2", "space_group": "C2/c", "share_of_atoms": 0.5, "formation_energy_eV_per_atom": -1.149, "structure_is_from": "OQMD"}], "energy_above_that_mixture_meV_per_atom": 35}, "notes_on_the_results": {"notes": ["Through its 4 O, Tl shares corners with 4 Fe. Through its 4 O, Fe shares corners with 4 Tl. That count leaves out Cs.", "The relaxed crystal is itself among the listed phases, one from Alexandria.", "Occupations of the d shells' natural orbitals, out of 1 for each spin, with U = 2.5 eV on Fe: Fe, majority 1.00 × 2, 0.99 × 2, 0.98 and minority 0.24, 0.21 × 2, 0.14, 0.12."]}, "run_times": {"relaxation_and_ground_state": ["The learned potential PET-OMat, first guess at the structure, which DFT may not use (8 atoms): 7 s on 4 vCPUs (AMD EPYC).", "r²SCAN+U single point, 8 runs: from 6 s (8 atoms, 4×4×4 k-mesh, light settings) to 22 s (8 atoms, 6×6×6 k-mesh, spin-polarised) on 4 vCPUs (Intel Xeon), summing to 1.9 min.", "r²SCAN+U single point, 2 runs (16 atoms, spin-polarised): 8 s (32 k-points, light settings) and 13 s (108 k-points) on 16 vCPUs (Intel Xeon).", "r²SCAN+U relaxation, 2 runs (8 atoms, 4×4×4 k-mesh): 18 s (7 steps) and 25 s (spin-polarised, 6 steps) on 4 vCPUs (Intel Xeon).", "r²SCAN+U relaxation, 2 runs: 7 s (16 atoms, 36 k-points, spin-polarised, 4 steps) and 9 s (8 atoms, 6×6×6 k-mesh, 2 steps) on 16 vCPUs.", "r²SCAN+U single point with band energies, 2 runs (16 atoms, 108 k-points, spin-polarised): 12 s (bands at 18 k-points) and 27 s (bands at 54 k-points) on 16 vCPUs (Intel Xeon).", "r²SCAN+U single point with band energies (16 atoms, 36 k-points, bands at 11 k-points, spin-polarised): 29 s on 4 vCPUs (Intel Xeon).", "r²SCAN+U+SOC single point with band energies (16 atoms, 36 k-points, bands at 11 k-points): 24 s on 16 vCPUs (Intel Xeon).", "Together these used 40 vCPU-minutes."]}}